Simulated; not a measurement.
{"formula": "La2Si2O7", "space_group": "P2_1/c", "property": "barrier to an ion's migration", "of": {"ion": "La", "charge": 3, "mechanism": "vacancy", "path": "the easiest"}, "method": {"name": "HSE06 in a supercell, on paths from nudged elastic bands in the learned potential PET-MAD", "program": "The DFT code, with UPET 0.3.1 and ASE 3.30 for the paths", "known_error": "In our tests on 21 barriers of charged defects in insulators, nearly all of them vacancies, HSE06 missed the measured one by 0.16 eV on average and was too low in 17, where r²SCAN missed by 0.13 eV; none of those had a charge of over 2, for which supercells err more."}, "notes": ["The barrier is the least energy, above the lowest form of one isolated vacancy, at which the hops that were found join into an endless path. The energy to make the vacancy, its binding to other defects, and zero-point motion are left out.", "The supercell has 88 atoms and repeats every 10.3 Å, with the crystal's lattice held. The vacancy is made by removing La³⁺, against a uniform background charge, so no polaron goes with it. A real vacancy may take a lower charge than that. The lattice is r²SCAN's, and HSE06's own could give another barrier. The potential has no notion of charge, so its own energies may be those of another charge.", "The potential's own figures and the size corrections come from structures that the learned potential PET-MAD relaxed and DFT didn't. The potential was trained on r²SCAN, and has no notion of charge.", "Each energy has its own size correction, for the strain between the defect and its periodic copies, which the potential finds in a cell of 264 atoms. By a sum over point charges, the charge's interaction with its copies makes the barrier too high by about 1.4 eV divided by the static permittivity, which wasn't calculated.", "HSE06 samples the supercell's whole zone with one special k-point.", "An element's sites are numbered in the order in which the structure lists them.", "The search follows a limited number of forms and hops, and can miss a lower path.", "Fixed settings of the search for hops, unless a run says otherwise: BFGS relaxes the defect's forms to 0.015 eV/Å or for 150 steps, whichever comes first. Each hop is first relaxed halfway along, in up to 5 of the roomiest ways past the atoms in between. Only hops that may bear on a barrier, and a few more, get a band, by one of those ways. Another way gets one only if its middle lies below that band's top, so a lower way can be missed. A band starts with 5 to 9 images between its ends, and has springs of 1 eV/Å² and the improved tangent. FIRE moves it to 0.3 eV/Å or for 25 steps, and then, with its top image climbing and looser limits for the others, to 0.04 eV/Å or for 80 steps. A band that passes a resting place is split there. A top image that hasn't settled is then moved on its own, by BFGS. A hop is given up if its ends relax to other places, if over 0.12 eV/Å is left on its top image, or if an atom jumps over 2.2 Å between images. In a larger cell BFGS relaxes each form and saddle to 0.01 eV/Å or for 110 steps, with a saddle kept from moving along its band. Any band still running 120 minutes into the search is stopped, and so is any relaxation at 180 minutes.", "Fixed settings of DFT's correction of a hop: it takes up to 10 quasi-Newton steps, which start from the potential's force constants and move no atom over 0.2 Å. They end once the next is predicted to change the energy by under 0.02 eV, or 0.06 after the last that is allowed, and that change is added. A saddle whose first forces reach 0.15 eV/Å (rms) is also tested by a step off it, if any step is left. HSE06 takes its own such steps after the semilocal functional's, from that one's geometry and force constants wherever it has settled the cell.", "The remaining notes are on the crystal's structure and ground state.", "The gap in r²SCAN is typically 20 to 30% too narrow, by our tests."], "caution": "The crystal's structure or ground state is in some doubt; see the notes after the results.", "values": {"barrier_eV": 2.11, "path_crosses_the_crystal": "along a", "hops_calculated_in_DFT": [{"between": "La2 and La1", "length_Å": 4.01, "saddle_above_the_lowest_form_eV": 1.88}, {"between": "La2 and La1", "length_Å": 4.0, "saddle_above_the_lowest_form_eV": 2.11}, {"between": "La2 and La2", "length_Å": 4.02, "saddle_above_the_lowest_form_eV": 2.71}, {"between": "La2 and La2", "length_Å": 4.14, "saddle_above_the_lowest_form_eV": 2.75}], "neighbours_of_the_moving_ion": {"at_the_limiting_saddle": "4 O at 2.18 to 2.42 Å and 3 Si at 2.92 to 3.36 Å", "nearest_other_atom_there": "O at 2.98 Å", "nearest_O_there_had_they_not_moved": "1.64 to 2.78 Å", "nearest_O_when_it_is_on_its_lattice_site": "8 at 2.43 to 2.83 Å"}, "size_correction_in_the_barrier_eV": -0.29, "by_the_learned_potential_alone": {"barrier_eV": 2.32, "energies_along_the_limiting_hop_without_size_correction_eV": [0.0, 0.34, 1.21, 2.15, 2.61, 2.37, 1.66, 1.06, 0.85], "limiting_hop_bows_by_Å": 0.4}}, "structure": {"cell": {"a": 5.444, "b": 8.794, "c": 14.23, "beta": 112.09}, "sites": [["La", "4e", 0.0201, 0.189, 0.2673], ["La", "4e", 0.346, 0.1097, 0.5891], ["Si", "4e", 0.2945, 0.7431, 0.028], ["Si", "4e", 0.4113, 0.5094, 0.6795], ["O", "4e", 0.0754, 0.6529, 0.0598], ["O", "4e", 0.2277, 0.7339, 0.9077], ["O", "4e", 0.2462, 0.5856, 0.7417], ["O", "4e", 0.2738, 0.035, 0.7538], ["O", "4e", 0.3345, 0.1683, 0.1734], ["O", "4e", 0.3315, 0.5821, 0.5668], ["O", "4e", 0.4294, 0.1445, 0.4208]], "relaxed_in": "r²SCAN", "starting_structure": "a calculated one from the Materials Project"}, "ground_state": {"method": "r²SCAN", "program": "dft", "energy_above_hull_meV_per_atom": 5, "magnetic_order": "none"}, "notes_on_the_results": {"notes": ["As the potential relaxes it, without DFT, the vacancy is lowest at La2. It is 0.81 eV higher at La1.", "For comparison, r²SCAN by the DFT code puts the limiting saddle 2.31 eV above the same form of the vacancy, with the same correction for the cell's size, where HSE06 has 2.11.", "On the vacancy as r²SCAN had relaxed it, HSE06 found forces of 0.09 eV/Å (rms), and took 1 step, which moved atoms by up to 0.11 Å. On the saddle as r²SCAN had relaxed it, HSE06 found forces of 0.11 eV/Å (rms), and took 1 step, which moved atoms by up to 0.11 Å.", "Of 11 candidate hops, the potential has a finished band for 8. With no correction for the cell's size, it has the limiting hop's top at 2.61 eV. The lowest hops that this calculation left to the potential are one from La2 to La1, of 4.26 Å, with its top at 2.78 eV; one from La2 to La1, of 4.30 Å, at 2.94 eV; one from La2 to La1, of 4.20 Å, at 3.28 eV.", "HSE06's barrier was sought only for the easiest path. In the semilocal functional, the easiest path takes 2.31 eV, and joining hops into one network in all three directions takes 2.71 eV, by a calculation that rests partly on structures which only the potential relaxed.", "In the supercell the potential has 2.61 eV for the saddle that limits its own easiest path, and on the same structures, with no atom moved, a second potential, PET-OMat, has 2.53 eV.", "The remaining notes are on the crystal's structure and ground state.", "The crystal lies 5 meV per atom above another structure of this formula, in space group P4_1."]}, "run_times": {"this_property": ["HSE06 single point, 11 runs: from 46 s to 78 s (both of those: 87 atoms, 1 k-point, charged cell) on 16 vCPUs, summing to 11 min.", "r²SCAN single point, 15 runs: from 16 s (44 atoms, 6 k-points) to 29 s (87 atoms, 1 k-point, charged cell) on 4 vCPUs (AMD EPYC), summing to 6.5 min.", "The learned potential PET-MAD, relaxations and nudged elastic bands for a vacancy's hops, then single points of the smaller cell in PET-OMat (87 atoms, at least 8 paths, minima and saddles relaxed again with 263 atoms): 28 min on 16 vCPUs (AMD EPYC).", "The learned potential PET-MAD, finite-difference Hessian to precondition DFT's steps, 5 runs (87 atoms): 84 to 93 s each on 4 vCPUs (AMD EPYC), summing to 7.4 min.", "Together these used 11 vCPU-hours."]}}